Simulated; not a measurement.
{"formula": "Tl2BaP4O12", "space_group": "I-4", "property": "refractive index and optical absorption", "method": {"name": "r²SCAN with spin–orbit coupling, by independent particles, with the shift that would give HSE06's gap without the coupling, and without excitons, local fields or phonons", "program": "dft", "known_error": "In our tests it missed 15 measured gaps of compounds of Tl, Pb or Bi by 0.4 eV on average, mostly too low, and eight refractive indices were 4% too high."}, "notes": ["Each transition is smeared by 0.1 eV, which limits how well an onset is placed.", "The remaining notes are on the crystal's structure and ground state.", "The gap in r²SCAN is typically 20 to 30% too narrow, by our tests.", "With spin–orbit coupling a gap in r²SCAN is usually too narrow, so it needn't be nearer the real one than the gap without."], "structure": {"cell": {"a": 7.668, "c": 10.645}, "sites": [["Tl", "4e", 0, 0, 0.1673], ["Ba", "2c", 0, 0.5, 0.25], ["P", "8g", 0.1527, 0.2158, 0.5323], ["O", "8g", 0.0534, 0.8077, 0.5599], ["O", "8g", 0.1233, 0.6866, 0.0414], ["O", "8g", 0.1907, 0.7619, 0.3431]], "relaxed_in": "r²SCAN", "starting_structure": "a guess, made by putting other elements into another crystal's structure, and relaxing or resizing it with learned potentials"}, "values": {"refractive_index_at_long_wavelengths": 1.7, "electronic_permittivity": 2.9, "refractive_index_at_589_nm": 1.73, "refractive_index_at_589_nm_by_polarisation": {"across c": 1.72, "along c": 1.75}, "birefringence_at_long_wavelengths": 0.031, "birefringence_at_589_nm": 0.036, "abbe_number": 40, "onset_of_direct_absorption_at_1_per_μm_eV": 5.51, "onset_above_band_gap_eV": 0.27, "onset_of_direct_absorption_at_10_per_μm_eV": 5.56, "direct_absorption_at_589_nm_per_μm": 0, "efficiency_of_an_ideal_solar_cell_0.5_μm_thick_by_direct_absorption_percent": 0.0}, "ground_state": {"method": "r²SCAN", "program": "dft", "energy_above_hull_meV_per_atom": 0, "magnetic_order": "none"}, "notes_on_the_results": {"notes": ["Every transition is moved up by 0.78 eV, which without the coupling would make the least direct gap 5.97 eV, as in HSE06. The coupling narrows r²SCAN's least direct gap by 0.46 eV, to 4.73 eV, which the shift makes 5.51 eV. It narrows r²SCAN's band gap by 0.37 eV, and the same change turns the 5.61 eV in HSE06 into 5.23 eV.", "Up to 13 eV, the mean ε₂, smoothed by 0.1 eV, has peaks of 1.7 at 5.8 eV, 1.6 at 6.4 eV, 3.0 at 7.7 eV and 2.9 at 10.9 eV.", "Without the coupling, by the same functional and shift, absorption would reach 1 per μm at 5.97 eV, which is 0.36 eV above its band gap of 5.61 eV; the index at 589 nm would be 1.72; the Abbe number would be 43.8; a film's efficiency would be 0.0%."]}, "run_times": {"this_property": ["HSE06 single point with band energies (19 atoms, 16 k-points, bands at 4 k-points): 20 s on 16 vCPUs (Intel Xeon).", "r²SCAN+SOC single point with band energies (19 atoms, 3×3×3 k-mesh, with a search for the band edges over many further k-points): 21 s on 16 vCPUs (Intel Xeon).", "r²SCAN+SOC single point with independent-particle optics (19 atoms, 4×4×4 k-mesh, 12×12×12 k-mesh for the optics, 266 bands): 5.4 min on 16 vCPUs (AMD EPYC).", "r²SCAN single point with independent-particle optics (19 atoms, 4×4×4 k-mesh, 12×12×12 k-mesh for the optics, 133 bands): 2.5 min on 16 vCPUs (Intel Xeon).", "r²SCAN single point with independent-particle optics (19 atoms, 4×4×4 k-mesh, 133 bands, k·p interpolation between the k-points): 72 s on 4 vCPUs (Intel Xeon).", "Together these used 2.4 vCPU-hours."]}}